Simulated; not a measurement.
{"formula": "Ta2RuRh", "space_group": "C2/m", "property": "Mössbauer parameters", "of": {"nucleus": "99Ru"}, "method": {"name": "r²SCAN", "program": "dft", "known_error": "In our tests its isomer shifts missed 11 measured ones by 0.06 mm/s on average, of a range of 1.9."}, "notes": ["The parameters are for atoms at rest. Velocities are for the γ ray of 89.4 keV. The coupling is eQVzz, for the excited level's tabulated quadrupole moment Q of +231 mb (Stone, IAEA, INDC(NDS)-0833, 2021).", "The isomer shift is against Ru metal, from the density at the nucleus by a straight line that is fitted to the measured shifts of 11 sites. Four of those are complex ions, which we calculated in salts of our own choice. We haven't compared this nucleus's calculated couplings with measured ones.", "Spin–orbit coupling is left out, which can move the gradients at and beside Ta. In our tests it moved some heavy elements' by next to nothing, and Bi's in Bi₂Se₃ by over half.", "Where the asymmetry is near 1, the signs and Vzz's axis say little."], "structure": {"cell": {"a": 17.951, "b": 2.995, "c": 4.721, "beta": 93.8}, "sites": [["Ta", "4i", 0.0654, 0, 0.2675], ["Ta", "4i", 0.186, 0, 0.8702], ["Ru", "4i", 0.4421, 0, 0.239], ["Rh", "4i", 0.3139, 0, 0.6089]], "relaxed_in": "r²SCAN", "starting_structure": "a calculated one from the Alexandria database"}, "values": {"sites": {"Ru": {"isomer_shift_mm_per_s": 0.03, "quadrupole_coupling_mm_per_s": -0.24, "Vzz_1e21_V_per_m2": -3.12, "asymmetry": 0.87, "Vzz_axis": "along b"}}}, "ground_state": {"method": "r²SCAN", "program": "dft", "energy_above_hull_meV_per_atom": 78, "magnetic_order": "none"}, "notes_on_the_results": {"notes": ["By Löwdin's projections, Ru's d orbitals hold 7.33 electrons, and dxy + dx²−y² − (dxz + dyz)/2 − dz² is −0.01, with z along the axis of Vzz. These counts move charge from anions to cations, so they compare only between sites with like neighbours, and to about 0.03 electron. A positive imbalance makes Vzz more positive, but uneven p orbitals, which aren't counted, often outweigh it."]}, "run_times": {"this_property": ["r²SCAN single point with electric field gradients, 2 runs (8 atoms): 28 s (1,728 k-points) and 50 s (3,240 k-points) on 16 vCPUs (Intel Xeon).", "r²SCAN single point (8 atoms, 972 k-points): 33 s on 16 vCPUs (Intel Xeon).", "Together these used 30 vCPU-minutes."]}}